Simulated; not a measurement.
{"formula": "Mg2VN3", "space_group": "Cmc2_1", "property": "lattice thermal conductivity", "of": {"temperature_K": 600}, "method": {"name": "the phonons' Boltzmann equation with three-phonon, four-phonon and isotope scattering, and wave-like tunnelling between branches, on forces from r²SCAN", "program": "The DFT code, phono3py 4.13 and FourPhonon 1.3, with our own scripts for the force constants", "known_error": "In our test of r²SCAN near 300 K on 44 crystals that are bonded in three dimensions, it lay typically 13% above single crystals' measured values and 50% above polycrystals', and one in ten was off by a factor of 2."}, "notes": ["The conductivity is a mean over directions, for the perfect lattice as it is at 0 K, whether or not that survives to this temperature.", "The force constants were fitted to the forces in 118 randomly displaced supercells, with Born charges found by perturbation theory with r²SCAN.", "The strongest bonds set the cubic forces' share, which says little of a loosely held atom.", "The carriers' medians are weighted by the heat that each mode carries, and that of the free path needn't be the product of the other two. These medians follow whichever modes still carry the heat, so more scattering can raise them.", "Branches are counted from the lowest at each wavevector.", "The phonons' mesh has 810 wavevectors, and a listed mode's share of the heat is that of all its equivalent wavevectors together. The modes nearest Γ also stand for the longer waves that the mesh misses, so their shares, and those of the lowest frequencies, depend on the mesh.", "Tunnelling between branches is in the conductivity, and is left out of the shares of the heat and of the medians.", "The crystal is taken as perfectly ordered, and any mixing of its elements on one kind of site, as in a solid solution, would usually lower the conductivity, and greatly if their masses differ widely.", "An element's sites are numbered in the order in which the structure lists them.", "Wavevectors q are in the reciprocal axes of the conventional cell.", "The remaining notes are on the crystal's structure and ground state.", "The gap in r²SCAN is typically 20 to 30% too narrow, by our tests."], "structure": {"cell": {"a": 9.849, "b": 5.788, "c": 5.05}, "sites": [["Mg", "8b", 0.1648, 0.1661, 0], ["V", "4a", 0, 0.3361, 0.4943], ["N", "4a", 0, 0.3641, 0.1296], ["N", "8b", 0.1484, 0.1839, 0.5824]], "relaxed_in": "r²SCAN", "starting_structure": "a calculated one from the Materials Project"}, "values": {"conductivity_W_per_m_K": 16, "conductivity_by_axis_W_per_m_K": {"a": 14, "b": 16, "c": 18}, "isotopically_pure_conductivity_W_per_m_K": 16, "conductivity_in_100_nm_grains_W_per_m_K": 11, "conductivity_by_axis_within_one_100_nm_grain_W_per_m_K": {"a": 9.3, "b": 11, "c": 13}, "frequency_below_which_heat_is_carried_in_100_nm_grains_cm-1": {"50%": 151, "90%": 313}, "percent_of_heat_by_the_lowest_three_branches_in_100_nm_grains": 55, "lattice_thermal_diffusivity_mm2_per_s": 5.1, "isochoric_heat_capacity_MJ_per_m3_K": 3.11, "heat_carriers": {"median_free_path_nm": 30, "median_speed_km_per_s": 4.5, "median_lifetime_ps": 6.0, "percent_of_heat_capacity_that_carries_half_the_heat": 1.5}, "frequency_below_which_heat_is_carried_cm-1": {"50%": 115, "90%": 285}, "percent_of_heat_by_frequency_cm-1": {"0 to 50": 13, "50 to 100": 28, "100 to 150": 22, "150 to 200": 12, "200 to 250": 9, "250 to 300": 7, "300 to 350": 4, "over 350": 5}, "percent_of_heat_by_branch": {"1": 19, "2": 25, "3": 24, "4": 4, "5": 4, "6": 4, "7 to 36": 21}, "modes_that_carry_the_most_heat": [{"branch": 3, "at": "q = (0, 1/9, 0)", "equivalent_wavevectors": 2, "frequency_cm-1": 55, "speed_km_per_s": 8.4, "lifetime_ps": 37, "percent_of_heat": 2.1}, {"branch": 3, "at": "q = (1/5, 1/9, 1/9)", "equivalent_wavevectors": 8, "frequency_cm-1": 100, "speed_km_per_s": 8.3, "lifetime_ps": 11, "percent_of_heat": 2.0}, {"branch": 3, "at": "q = (0, 1/9, 1/9)", "equivalent_wavevectors": 4, "frequency_cm-1": 81, "speed_km_per_s": 8.5, "lifetime_ps": 18, "percent_of_heat": 2.0}, {"branch": 3, "at": "q = (1/5, 1/9, 0)", "equivalent_wavevectors": 4, "frequency_cm-1": 77, "speed_km_per_s": 8.1, "lifetime_ps": 20, "percent_of_heat": 1.9}, {"branch": 3, "at": "q = (1/5, 0, 1/9)", "equivalent_wavevectors": 4, "frequency_cm-1": 83, "speed_km_per_s": 8.4, "lifetime_ps": 16, "percent_of_heat": 1.7}, {"branch": 2, "at": "q = (0, 1/9, 0)", "equivalent_wavevectors": 2, "frequency_cm-1": 32, "speed_km_per_s": 5.0, "lifetime_ps": 81, "percent_of_heat": 1.6}, {"branch": 2, "at": "q = (1/5, 1/9, 1/9)", "equivalent_wavevectors": 8, "frequency_cm-1": 57, "speed_km_per_s": 4.7, "lifetime_ps": 26, "percent_of_heat": 1.6}, {"branch": 3, "at": "q = (1/5, 0, 0)", "equivalent_wavevectors": 2, "frequency_cm-1": 59, "speed_km_per_s": 8.5, "lifetime_ps": 22, "percent_of_heat": 1.4}], "heat_capacity_weighted_anharmonic_linewidth_percent_of_frequency": 1.9, "cubic_forces_at_classical_thermal_displacements_percent_of_harmonic": 20, "four_phonon_percent_of_heat_carrying_phonons_scattering": 7, "tunnelling_percent_of_conductivity": 4}, "ground_state": {"method": "r²SCAN", "program": "dft", "energy_above_hull_meV_per_atom": 0, "magnetic_order": "none"}, "notes_on_the_results": {"notes": ["The conductivity would be 7% higher without four-phonon scattering, and 3% lower in the relaxation-time approximation.", "Our own correction for the longest sound waves, which phono3py's mesh samples poorly, gives 10% of the conductivity.", "The grains' walls are taken to scatter every phonon. The conductivity in grains includes 0.64 W/(m K) of tunnelling, which was calculated again with the walls' scattering added to the modes' widths. The values by axis within one grain include tunnelling.", "Tunnelling isn't calculated again for the mean values without four-phonon scattering and with one isotope of each element, but is held at 0.63 W/(m K).", "By the fitted force constants, the lowest optical mode at Γ is 201 cm⁻¹, moving the atoms mostly along a, with 49% of its kinetic energy on Mg, 30% on N (22% on N2) and 21% on V; and the lowest mode of the waves that double the cell, at q = (0, 0, 1/2), is 109 cm⁻¹, with 62% of its kinetic energy on Mg and 35% on N (26% on N2). A mode can be low because its atoms are heavy, so these shares needn't show which atom is held most loosely.", "A separate calculation of its harmonic spectrum, by frozen waves, found no imaginary mode at its own wavevectors."]}, "run_times": {"this_property": ["Drawing of randomly displaced supercells: 2 s on 4 vCPUs (AMD EPYC).", "r²SCAN single point, 101 runs: from 7 s (36 atoms, 9 k-points) to 92 s (60 atoms, 2×2×2 k-mesh) on 4 vCPUs, summing to 34 min.", "r²SCAN single point, 21 runs: from 7 s (60 atoms, 12 k-points) to 18 s (60 atoms, 9 k-points) on 16 vCPUs, summing to 4.3 min.", "r²SCAN DFPT permittivity and Born charges with their ground state (12 atoms, 96 k-points, further k-points of its own for the field's response): 7 s on 16 vCPUs (AMD EPYC).", "phono3py and FourPhonon, phonon Boltzmann transport with three-phonon scattering and randomly sampled four-phonon processes, after a fit of force constants to given forces (12 atoms, 810 three-phonon q-points): 4.5 min on 16 vCPUs (AMD EPYC).", "Together these used 4.6 vCPU-hours."]}}